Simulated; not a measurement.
{"formula": "Pd3Pt4Zn", "space_group": "C2/m", "property": "plasma frequency and Fermi velocity", "method": {"name": "r²SCAN", "program": "The DFT code and BoltzTraP2 26.3.1", "known_error": "In our tests on 28 metals, its plasma frequencies missed the measured ones by 13% in the median and were mostly too high, most of all in the magnets Fe and FeSn, at 1.7 and 2.6 times the measured."}, "notes": ["BoltzTraP2 interpolated the bands from 12844 irreducible k-points. The sums over the Fermi surface are at 300 K, without spin–orbit coupling. The plasma frequency is Drude's, unscreened. All electrons are taken to have one mean free path λ, which isn't calculated. Correlations that make electrons heavier are left out."], "structure": {"cell": {"a": 18.791, "b": 2.762, "c": 4.731, "beta": 103.83}, "sites": [["Pd", "2a", 0, 0, 0], ["Pd", "4i", 0.251, 0, 0.2516], ["Pt", "4i", 0.1202, 0, 0.4692], ["Pt", "4i", 0.3759, 0, 0.0276], ["Zn", "2d", 0, 0.5, 0.5]], "relaxed_in": "r²SCAN", "starting_structure": "a calculated one from the Alexandria database"}, "values": {"plasma_frequency_eV": 5.59, "rms_fermi_velocity_1e5_m_per_s": 3.85, "resistivity_times_mean_free_path_1e-16_ohm_m2": 6.97, "lowest_plasma_frequency_eV": 3.94, "highest_plasma_frequency_eV": 6.75, "resistivity_times_mean_free_path_along_best_axis_1e-16_ohm_m2": 4.78, "resistivity_times_mean_free_path_along_worst_axis_1e-16_ohm_m2": 12.2}, "ground_state": {"method": "r²SCAN", "program": "dft", "energy_above_hull_meV_per_atom": 19, "magnetic_order": "none"}, "notes_on_the_results": {"notes": ["The plasma frequency is 6.75 eV along b, 5.71 at 7° from the normal to the ab plane and 3.94 at 7° from a, with a root mean square of 5.59. On their own k-mesh, these sums have 1.20 states per eV and atom at the Fermi level.", "The resistivity times λ is 4.78 × 10⁻¹⁶ Ω m² along b, 7.20 at 5° from the normal to the ab plane and 12.2 at 5° from a, with a harmonic mean of 6.97."]}, "run_times": {"this_property": ["r²SCAN single point with band energies, 24 runs (8 atoms, 405 k-points): from 12 s (bands at 180 k-points) to 37 s (bands at 1,070 k-points) on 16 vCPUs, summing to 8.5 min.", "BoltzTraP2, band interpolation and Boltzmann transport, 3 runs (8 atoms, 13 bands): from 10 s (180 irreducible k-points) to 21 s (1,332 irreducible k-points) on 4 vCPUs (AMD EPYC), summing to 43 s.", "BoltzTraP2, band interpolation and Boltzmann transport, 2 runs (8 atoms, 13 bands): 43 s (3,852 irreducible k-points) and 9.3 min (12,844 irreducible k-points) on 32 vCPUs (Intel Xeon).", "Together these used 7.7 vCPU-hours."]}}